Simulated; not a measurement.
{"formula": "Sr(NO3)2", "space_group": "Pa-3", "property": "vacancy", "of": {"defect": "O vacancy", "charge": 0}, "method": {"name": "r²SCAN supercell, relaxed in a fixed cell", "program": "dft", "known_error": "In 25 pure metals the vacancy's energy was 0.3 eV from the measured one on average and up to 1.1 eV off, and O's in twelve oxides 0.8 eV and up to 1.9; no alloy or metallic compound was checked, and of magnetic compounds only two oxides, whose O vacancies were 0.3 and 0.9 eV too high."}, "notes": ["It is in a supercell of 72 atoms that repeats every 11.0 Å.", "In the compound the chemical potential of O is at most its element's, and wherever it is lower, the vacancy costs less by as much.", "Only the neutral defect was calculated, though in a crystal with a gap a charged one may cost less.", "The remaining notes are on the crystal's structure and ground state.", "The gap in r²SCAN is typically 20 to 30% too narrow, by our tests."], "values": {"formation_energy_with_its_atom_put_in_its_element_eV": 1.4, "the_same_with_no_atom_moved_eV": 1.6, "element_as": "O₂ molecules", "change_of_net_moment_muB": 0.0}, "structure": {"cell": {"a": 7.767}, "sites": [["Sr", "4a", 0, 0, 0], ["N", "8c", 0.3412, 0.3412, 0.3412], ["O", "24d", 0.0273, 0.7296, 0.7806]], "relaxed_in": "r²SCAN", "starting_structure": "a measured one from the Crystallography Open Database"}, "ground_state": {"method": "r²SCAN", "program": "dft", "energy_above_hull_meV_per_atom": 0, "magnetic_order": "none"}, "notes_on_the_results": {"notes": ["Relaxing moves the nearest atom, N, by 0.25 Å inwards. The only distance that shortens by 0.4 Å or more, to under 3.6 Å, is O–O, from 3.90 to 3.39 Å.", "The crystal's gap in r²SCAN is 4.40 eV, and the vacancy leaves 2.0 electrons in it, about 1.0 eV above the valence band.", "A learned potential (PET-OMat) gave DFT its first guess, and found no other low minimum by pushing the atoms around this vacancy. From the undistorted crystal, DFT reached the same energy."]}, "run_times": {"this_property": ["The learned potential PET-OMat, relaxations of a supercell with a vacancy (71 atoms, 1 defect position): 2.9 min on 16 vCPUs (AMD EPYC).", "r²SCAN relaxation in a fixed cell, 3 runs (2×2×2 k-mesh): from 31 s (71 atoms, 8 steps) to 48 s (71 atoms, 10 steps) on 16 vCPUs (AMD EPYC), summing to 2.0 min.", "r²SCAN single point, 6 runs (71 atoms): from 15 s (2×2×2 k-mesh) to 33 s (2×2×2 k-mesh, spin-polarised) on 16 vCPUs, summing to 2.5 min.", "r²SCAN single point, 2 runs (36 atoms): 11 s (16 k-points) and 12 s (32 k-points) on 4 vCPUs (AMD EPYC).", "Together these used 2.0 vCPU-hours.", "Its runs, timed or not, include those on the perfect crystal, but not any shared ones behind its element's energy."]}}